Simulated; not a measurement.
{"subject": "Diffusion of one Au adatom on V(110)", "series": ["Adatoms on V(110), in which the adatom changes", "Au adatoms on metals' bcc (110) faces, in which the substrate's metal changes"], "substrate": "The cell has V₆₄ and one adatom, in 10.25 × 10.25 Å at 109°, and is 21.7 Å high. It was cut from the bcc crystal (a = 2.959 Å in PBEsol), with close-packed rows along x, and its lowest 32 atoms are held. The clean slab was relaxed in each semilocal method, also from one random shake, which found nothing lower by over 0.02 eV. No other reconstruction was tried, whatever the real face does.", "method": {"PBEsol": "Plane-wave PAW in the DFT code, with a cutoff of 420 eV (the middle of a smooth one), 3 × 3 k-points centred on Γ, Gaussian smearing of 0.15 eV extrapolated to zero, and a dipole correction. Sites and saddles were run without spin, unless a test of each found a lower magnetic state. Each site and saddle is converged to 0.03 eV/Å on DFT's own forces, and each saddle's DFT curvature along its path is negative or nearly zero, unless a doubt says otherwise. Forces had an SCF tolerance of 1e-6 eV an atom, which is looser than the default. Each energy had the default, and the program's search for lower electronic states. In a magnetic slab that search keeps the order of the slab's moments.", "r²SCAN+rVV10": "Converged in the same way at its own lattice constant (+0.6%), with a cutoff of 450 eV. Its points began at PBEsol's, and it had no search of its own for other sites or paths.", "RPBE": "Converged in the same way at its own lattice constant (+2.1%), with a cutoff of 420 eV. Its points began at PBEsol's, and it had no search of its own for other sites or paths.", "search": "The learned potential PET-OMat-S v1.0.0 and then PET-OMAD-S v1.0.0, corrected to this case's 11 PBEsol points, proposed the structures. From 6 unlike places it found 1 site and traced 2 paths between sites, and 2 exchanges with one surface atom, of which DFT followed the lowest if it came within about 0.6 eV of the hops. Every energy here is DFT's, but which sites a saddle joins, and the stability of each point in other directions, rest on that corrected potential. An exchange that DFT didn't follow can still end far below the adatom's lowest site.", "left_out": "The energies have no zero-point or thermal part, and no spin–orbit coupling. The cell is neutral, and the surface has no defects but those named."}, "known_errors": ["Against 87 measured barriers on flat faces, mostly of metals, r²SCAN+rVV10's median error is 26% (0.08 eV), more often too high than too low, which misses our mark of 20%. Between cases that share an adatom or a substrate and differ by over 0.1 eV, it has the right order in 169 of 186 pairs, with a mean error of 47% of the mean difference. The measurements have errors too, and those of different laboratories sometimes differ severalfold. On the 67 that all three have, the median errors are 25% in r²SCAN+rVV10, 26% in PBEsol and 19% in RPBE.", "Against 26 measured adsorption energies of metal atoms, nearly all on metals, r²SCAN+rVV10's median error is 26% (0.53 eV; always guessing the measured median gives 15%), and it binds too strongly in 21. That misses our mark of 10%.", "A harder search from other starts, begun on another potential, was made for 24 random cases of this sort. It changed none of 31 barriers by over 0.03 eV, and 2 more had a value in only one of the searches. Rearranged structures are only met by chance, and it met one over 0.1 eV below the usual search's lowest in 1 of those cases. In one its lowest site was 1.6 eV (20%) higher.", "In 15 random cases on flat metals, two more layers with a finer k-mesh and more vacuum changed barriers by a mean of 0.01 eV (2% of their mean size) and at most 0.03 eV, and adsorption energies by a mean of 0.04 eV (1% or less of their mean size) and at most 0.14 eV. In 1 case the larger cell gave no barrier. In one more the two cells' lowest sites were unlike structures, 2.8 eV apart.", "In 11 random cases on flat metals, a wider cell changed barriers by a mean of 0.01 eV (3% of their mean size) and at most 0.07 eV, and adsorption energies by a mean of 0.04 eV (1% of their mean size) and at most 0.11 eV. In one more the two cells' lowest sites were unlike structures, 1.1 eV apart."], "meanings": "An adsorption energy is from the clean slab and the free atom, and is negative where the atom binds. A barrier for hopping is the highest saddle on the lowest route that was found from the adatom's lowest site to a copy of it, less that site's energy. A structure counts as rearranged, and not as a site, if an atom of the slab has left its place, or if the adatom lies over 2 Å below where it would touch the slab from above (by covalent radii).", "doubts": ["Some of these results are doubtful; see the notes after them."], "energies_eV": {"barrier for hopping, in the easiest direction": {"PBEsol": 0.299, "r²SCAN+rVV10": 0.315, "RPBE": 0.261}, "adsorption energy": {"PBEsol": -4.476, "r²SCAN+rVV10": -4.516, "RPBE": -3.579}}, "agreement_between_methods": ["The barrier for hopping spans 0.054 eV among these 3 methods, or 19% of their mean size.", "The adsorption energy spans 0.937 eV among these 3 methods, or 22% of their mean size.", "They agree on the sign of each energy that more than one of them gives."], "rates_per_second": {"about": "At 25, 100, 250 and 400 °C, for crossing one copy of that saddle from the site that its barrier counts from, by transition-state theory with no tunnelling or recrossing. Every method takes PBEsol's prefactors, which treat the adatom alone, on a held slab, as a quantum harmonic oscillator. The prefactors haven't been checked against measurements, and an error of 0.1 eV in a barrier changes a rate 49-fold at 25 °C and 5.6-fold at 400 °C.", "hopping, in the easiest direction": {"prefactor": "1.0e12, 1.0e12, 1.0e12, 1.0e12 (from vibrations of 1.0, 2.1 and 3.5 THz at the site, and 2.0 and 3.5 THz across the saddle)", "PBEsol": "9.0e6, 9.3e7, 1.3e9, 5.9e9", "r²SCAN+rVV10": "4.8e6, 5.7e7, 9.4e8, 4.5e9", "RPBE": "4.0e7, 3.0e8, 3.1e9, 1.1e10", "fastest_over_slowest": "8.2, 5.4, 3.3, 2.5"}}, "routes_in_PBEsol": {"barrier for hopping, in the easiest direction": "Routes of this height span the whole plane. On the corrected potential one of them has 1 move, of 2.6 Å, and advances by (-0.8, 2.4) Å."}, "sites_and_saddles_in_PBEsol": {"lowest site": {"place": "a long bridge (the lattice's own site)", "nearest_neighbours_A": "2 V at 2.53, 2 V at 2.83", "height_over_the_clean_slab's_outermost_atom_A": 2.0, "most_displaced_atom_of_the_slab": "V, by 0.10 Å", "adatom's_Bader_charge_e": -0.69, "adatom's_Hirshfeld_moment_muB": 0.0, "change_in_the_work_function_eV": -0.22, "atoms_around_the_adatom_A": "Au 0.00 0.00 0.00; V 0.91 1.29 -1.98; V -0.91 -1.29 -1.98; V 1.68 -1.19 -1.93; V -1.68 1.19 -1.93; V 0.00 0.00 -3.96; V 0.00 3.60 -1.99; V -3.40 -1.20 -1.99; V 0.00 -3.61 -1.99; V 3.40 1.20 -1.99"}, "saddle of the hop": {"energy_over_the_lowest_site_eV": 0.299, "place": "a short bridge", "nearest_neighbours_A": "2 V at 2.50", "height_over_the_clean_slab's_outermost_atom_A": 2.03, "most_displaced_atom_of_the_slab": "V, by 0.14 Å", "adatom's_Bader_charge_e": -0.69, "adatom's_Hirshfeld_moment_muB": 0.0, "change_in_the_work_function_eV": -0.2, "adatom's_rough_share_of_the_motion_along_the_path": 0.96, "atoms_around_the_adatom_A": "Au 0.00 0.00 0.00; V 0.50 -1.32 -2.06; V -0.51 1.32 -2.06; V 2.09 1.18 -1.93; V -2.09 -1.19 -1.93; V 2.99 -1.22 -2.00; V -3.00 1.22 -2.00; V -1.28 -0.01 -3.99; V 1.28 0.00 -3.99"}}, "clean_surface": {"work_function_eV": {"PBEsol": 4.88, "r²SCAN+rVV10": 4.93, "RPBE": 4.61}, "top_layer's_d_band_centre_from_the_Fermi_level_eV": {"PBEsol": {"V": 0.76}}, "largest_Hirshfeld_moment_of_an_atom_muB": {"PBEsol": 0.0, "r²SCAN+rVV10": 1.69, "RPBE": 0.61}}, "free_atom": {"moment_muB": {"PBEsol": 1.0, "r²SCAN+rVV10": 1.0, "RPBE": 1.0}}, "notes_on_the_results": {"doubts": ["The clean slab is magnetic in r²SCAN+rVV10 (up to 1.69 μB on an atom) and RPBE (up to 0.61 μB on an atom), but not in PBEsol. That magnetism may be an error of the functional, which its values then carry."]}, "run_times": ["r²SCAN+rVV10 relaxation of a bulk metal in the DFT code (1 atoms): 10 s on 8 vCPUs (AMD EPYC).", "r²SCAN+rVV10 relaxation of a clean slab (64 atoms): 3,314 s on 16 vCPUs (AMD EPYC).", "PBEsol relaxation of a bulk metal in the DFT code (1 atoms): 11 s on 8 vCPUs (AMD EPYC).", "PBEsol relaxation of a clean slab, 2 runs (64 atoms): 143 to 254 s each on 16 vCPUs (AMD EPYC).", "search for sites and paths on the learned potential PET-OMat-S v1.0.0 (65 atoms): 158 s on 8 vCPUs (AMD EPYC).", "PBEsol single points that steer the search in the DFT code, 2 runs (65 atoms): 26 to 111 s each on 16 vCPUs (AMD EPYC).", "search for sites and paths on the learned potential PET-OMAD-S v1.0.0, corrected to the DFT points so far, 5 runs (65 atoms): 78 to 345 s each on 8 vCPUs (AMD EPYC, Intel Xeon).", "PBEsol points that settle a minimum, and its search for lower states, in the DFT code (65 atoms): 380 s on 16 vCPUs (AMD EPYC).", "PBEsol points that settle a saddle, and its search for lower states, in the DFT code (65 atoms): 226 s on 16 vCPUs (AMD EPYC).", "PBEsol single point of a clean slab, with the search for lower states, in the DFT code (64 atoms): 211 s on 16 vCPUs (AMD EPYC).", "PBEsol states of a free atom in the DFT code (1 atoms): 10 s on 8 vCPUs (AMD EPYC).", "PBEsol single points for the adatom's vibrations in the DFT code, 2 runs (65 atoms): 89 to 96 s each on 16 vCPUs (AMD EPYC).", "r²SCAN+rVV10 single point of a clean slab, with the search for lower states, in the DFT code (64 atoms): 367 s on 16 vCPUs (AMD EPYC).", "r²SCAN+rVV10 states of a free atom in the DFT code (1 atoms): 21 s on 8 vCPUs (AMD EPYC).", "r²SCAN+rVV10 points that settle a minimum, and its search for lower states, in the DFT code (65 atoms): 501 s on 16 vCPUs (AMD EPYC).", "r²SCAN+rVV10 points that settle a saddle, and its search for lower states, in the DFT code (65 atoms): 451 s on 16 vCPUs (AMD EPYC).", "RPBE relaxation of a bulk metal in the DFT code (1 atoms): 10 s on 8 vCPUs (AMD EPYC).", "RPBE relaxation of a clean slab, 2 runs (64 atoms): 353 to 383 s each on 16 vCPUs (AMD EPYC).", "RPBE single point of a clean slab, with the search for lower states, in the DFT code (64 atoms): 347 s on 16 vCPUs (AMD EPYC).", "RPBE states of a free atom in the DFT code (1 atoms): 9 s on 8 vCPUs (AMD EPYC).", "RPBE points that settle a minimum, and its search for lower states, in the DFT code (65 atoms): 322 s on 16 vCPUs (AMD EPYC).", "RPBE points that settle a saddle, and its search for lower states, in the DFT code (65 atoms): 418 s on 16 vCPUs (AMD EPYC)."]}